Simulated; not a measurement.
{"formula": "K2In2RuO6", "space_group": "C2/m", "property": "electric field gradients and quadrupole couplings", "method": {"name": "r²SCAN", "program": "dft", "known_error": "In our tests on 74 crystals, none a known magnet or with a U, 83 quadrupole couplings lay typically 10% from the measured ones, but small ones can be far off, and in four salts with nearly degenerate d orbitals Fe's Mössbauer splittings were mostly 1.6 to 3 times too large."}, "notes": ["The gradients are for atoms at rest. Vzz is the tensor's principal value of largest size. A coupling is the size of eQVzz/h, for the isotope's tabulated quadrupole moment Q (Stone, IAEA, INDC(NDS)-0833, 2021). A site's number counts its element's sites in the structure's order.", "Spin–orbit coupling is left out, which can move the gradients at and beside In. In our tests it moved some heavy elements' by next to nothing, and Bi's in Bi₂Se₃ by over half.", "The remaining notes are on the crystal's structure and ground state.", "r²SCAN can choose the wrong magnetic order, or give one to a crystal that really has none."], "caution": "Some of these results are doubtful; see the notes after them.", "structure": {"cell": {"a": 5.615, "b": 9.552, "c": 6.437, "beta": 106.62}, "sites": [["K", "4g", 0, 0.1677, 0], ["In", "4h", 0, 0.3356, 0.5], ["Ru", "2c", 0, 0, 0.5], ["O", "4i", 0.2516, 0, 0.326], ["O", "8j", 0.2113, 0.1556, 0.6725]], "relaxed_in": "r²SCAN", "starting_structure": "a calculated one from the Alexandria database"}, "values": {"sites": {"K": {"Vzz_1e21_V_per_m2": -4.19, "asymmetry": 0.11, "isotope": "39K", "quadrupole_coupling_size_MHz": 6.11, "highest_NQR_line_MHz": 3.06}, "In": {"Vzz_1e21_V_per_m2": 8.3, "asymmetry": 0.04, "Vzz_axis": "at 62° to its shortest bond (to O)", "isotope": "115In", "quadrupole_coupling_size_MHz": 155, "highest_NQR_line_MHz": 25.8}, "Ru": {"Vzz_1e21_V_per_m2": 15.4, "asymmetry": 0.19, "isotope": "101Ru", "quadrupole_coupling_size_MHz": 172, "highest_NQR_line_MHz": 51.2}, "O1": {"Vzz_1e21_V_per_m2": 4.42, "asymmetry": 0.69, "isotope": "17O", "quadrupole_coupling_size_MHz": 2.74, "highest_NQR_line_MHz": 0.762}, "O2": {"Vzz_1e21_V_per_m2": 4.43, "asymmetry": 0.84, "isotope": "17O", "quadrupole_coupling_size_MHz": 2.74, "highest_NQR_line_MHz": 0.744}}}, "ground_state": {"method": "r²SCAN", "program": "dft", "energy_above_hull_meV_per_atom": 32, "magnetic_order": "ferromagnetic", "kind_of_order_is_decided_in_this_method": false}, "notes_on_the_results": {"notes": ["By Löwdin's projections, In's p orbital along the axis of Vzz holds 0.40 electrons, and the two across it 0.41 each on average. These counts move charge from anions to cations, so they compare only between sites with like neighbours, and to about 0.03 electron. In our tests an imbalance of under 0.2 electron followed the gradient poorly.", "The gradients are those of the magnetic state, whose order, uneven filling of the orbitals or slight distortion can give a site a gradient or an asymmetry that the structure's symmetry forbids. Where it makes a site's atoms differ, the largest is given. Vzz runs from +3.92 to +4.43 at O2. An NQR line leaves out the hyperfine field of that order, which would split it.", "Where the asymmetry is near 1, Vzz's sign and axis say little.", "The remaining notes are on the crystal's structure and ground state.", "The magnetic order is undecided, since an order that lay near or below parallel spins in rougher runs has no final run on this structure.", "The gap depends on the magnetic order: on the k-points of the final runs in r²SCAN, an order with opposed spins at +10.2 meV per Ru has a gap about 0.4 eV wider than the given order's.", "A distortion to a lower symmetry strains the crystal by up to 0.9% and shifts atoms by up to 0.02 Å, which is averaged out in the structure that is given.", "Without a U, the gap in r²SCAN of a compound with moments on an open d shell can be several times too narrow.", "The ground state leaves out spin–orbit coupling, which is strong on Ru, and can change or remove the moments, and with them the order and any gap."]}, "run_times": {"this_property": ["r²SCAN single point with electric field gradients (22 atoms, 120 k-points, spin-polarised): 82 s on 16 vCPUs (Intel Xeon).", "r²SCAN single point (22 atoms, 120 k-points, spin-polarised): 71 s on 16 vCPUs (Intel Xeon).", "Together these used 41 vCPU-minutes."]}}